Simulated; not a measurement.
{"formula": "Sc5Zr5Ga6", "space_group": "Amm2", "property": "relaxed structure and formation energy", "method": {"name": "r²SCAN", "program": "dft", "known_error": "On alloys and other crystals with few anions or none in our tests, it missed measured formation enthalpies by 0.05 eV per atom and volumes by 1.5% on average. Its competing phases and elements may have used any of our builds. Put on one zero, their energies agreed within 0.13 meV per atom in nine of ten, but about one magnetic run in fifty ended in another state."}, "notes": ["A learned potential took the relaxation's first steps, and DFT finished it. No distortion of lower symmetry was looked for, except any that an order of spins or orbitals brings, so the crystal may be unstable against one.", "The hull is built from a list of measured and predicted phases of these elements, in the same method. Most of those were relaxed by a learned potential and then loosely by DFT, which in a few left the potential's cell as it was.", "In our tests the cohesive energies of 22 transition metals missed by 0.4 eV per atom on average, and a compound carries its elements' errors in proportion.", "The states at the Fermi level are averaged over about 0.1 eV.", "A label such as Sc1 counts that element's sites, in the structure's order.", "The formation energy is relative to hcp Sc (ferromagnetic in r²SCAN, unlike the real metal; the moments lower that metal by about 40 meV per Sc atom), ω-Zr (lower in r²SCAN than its usual form) and α-Ga.", "Our list of phases has no other structure of this formula, so none was compared.", "The relaxed crystal is itself among the listed phases, one from the Materials Project."], "structure": {"cell": {"a": 5.851, "b": 13.876, "c": 8.06}, "sites": [["Sc", "2a", 0, 0, 0], ["Sc", "8f", 0.25, 0.167, 0.2582], ["Zr", "2b", 0.5, 0, 0.5178], ["Zr", "4d", 0, 0.1198, 0.6391], ["Zr", "4e", 0.5, 0.1187, 0.8753], ["Ga", "2a", 0, 0, 0.3643], ["Ga", "2b", 0.5, 0, 0.1564], ["Ga", "4d", 0, 0.1991, 0.9561], ["Ga", "4e", 0.5, 0.1992, 0.5589]], "relaxed_in": "r²SCAN", "before_relaxation": {"source": "a calculated one from the Materials Project", "space_group": "Amm2", "cell": {"a": 5.859, "b": 13.946, "c": 8.101}, "sites": [["Sc", "2a", 0, 0, 0], ["Sc", "8f", 0.2498, 0.1671, 0.2613], ["Zr", "2b", 0.5, 0, 0.5227], ["Zr", "4d", 0, 0.1189, 0.6419], ["Zr", "4e", 0.5, 0.1178, 0.8778], ["Ga", "2a", 0, 0, 0.3662], ["Ga", "2b", 0.5, 0, 0.1603], ["Ga", "4d", 0, 0.1994, 0.9587], ["Ga", "4e", 0.5, 0.1993, 0.5623]]}}, "values": {"formation_energy_eV_per_atom": -0.582, "energy_above_hull_meV_per_atom": 16, "cohesive_energy_eV_per_atom": 4.68, "band_gap_eV": 0.0, "states_at_fermi_level_per_eV_per_atom": 0.73, "unenhanced_sommerfeld_coefficient_mJ_per_K2_per_mol_of_atoms": 1.72, "density_g_per_cm3": 5.58, "volume_Å3_per_atom": 20.45, "magnetic_order": "none", "dimensions_of_bonding": 3, "is_polar": true, "nearest_neighbours_Å": {"Zr–Ga": 2.77, "Sc–Ga": 2.79}, "neighbours": {"Sc1": "5 Ga (2 at 2.79, 1 at 2.94 and 2 at 3.19 Å), 6 Zr (2 at 3.35 and 4 at 3.50 Å) and 4 Sc at 3.44 Å", "Sc2": "6 Ga at 2.85 to 2.88 Å, 3 Sc (2 at 2.93 and 1 at 3.44 Å) and 5 Zr at 3.44 to 3.48 Å", "Zr1": "5 Ga (2 at 2.78, 1 at 2.91 and 2 at 3.18 Å), 6 Zr (2 at 3.32 and 4 at 3.50 Å) and 4 Sc at 3.45 Å", "Zr2": "5 Ga at 2.77 to 3.19 Å, 5 Zr (1 at 3.32, 2 at 3.49 and 2 at 3.50 Å) and 5 Sc (1 at 3.35, 2 at 3.44 and 2 at 3.46 Å)", "Zr3": "5 Ga at 2.78 to 3.20 Å, 4 Zr (1 at 3.29, 1 at 3.32 and 2 at 3.49 Å) and 6 Sc (2 at 3.45, 2 at 3.48 and 2 at 3.50 Å)", "Ga1": "4 Zr (2 at 2.77 and 2 at 3.18 Å) and 5 Sc (4 at 2.87 and 1 at 2.94 Å)", "Ga2": "3 Zr (2 at 2.80 and 1 at 2.91 Å) and 6 Sc (4 at 2.86 and 2 at 3.19 Å)", "Ga3": "4 Zr (1 at 2.78, 1 at 2.91 and 2 at 3.20 Å) and 5 Sc (1 at 2.79, 2 at 2.85 and 2 at 2.88 Å)", "Ga4": "5 Zr (2 at 2.78, 1 at 2.93 and 2 at 3.19 Å) and 4 Sc (2 at 2.86 and 2 at 2.87 Å)"}, "shortest_distances_of_other_pairs_Å": {"Ga–Ga": 3.35}, "lowest_mixture_of_other_formulas": [{"formula": "Sc3Ga2", "space_group": "I4/mcm", "share_of_atoms": 0.521, "formation_energy_eV_per_atom": -0.643, "structure_is_from": "the Materials Project"}, {"formula": "Zr2Ga", "space_group": "I4/mcm", "share_of_atoms": 0.375, "formation_energy_eV_per_atom": -0.53, "structure_is_from": "the Materials Project"}, {"formula": "Zr3Ga2", "space_group": "P4/mbm", "share_of_atoms": 0.104, "formation_energy_eV_per_atom": -0.619, "structure_is_from": "the Materials Project"}], "energy_above_that_mixture_meV_per_atom": 16}, "notes_on_the_results": {"notes": ["Weak moments appear on a coarse mesh of k-points, but not on the finest."]}, "run_times": {"relaxation_and_ground_state": ["The learned potential PET-MAD, first guess at the structure, which DFT may not use (16 atoms): 15 s on 4 vCPUs (Intel Xeon).", "r²SCAN single point, 12 runs: from 31 s (16 atoms, 120 k-points, light settings) to 4.0 min (16 atoms, 288 k-points, spin-polarised) on 4 vCPUs, summing to 25 min.", "r²SCAN relaxation (16 atoms, 120 k-points, spin-polarised, 5 steps): 92 s on 4 vCPUs (AMD EPYC 9R45).", "r²SCAN single point with band energies (16 atoms, 175 k-points, bands at 118 k-points): 86 s on 4 vCPUs (Intel Xeon Platinum 8488C).", "Together these used 1.9 vCPU-hours."]}}